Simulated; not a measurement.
{"formula": "TaRuSb", "space_group": "F-43m", "property": "band gap under pressure", "method": {"name": "r²SCAN, from cells of slightly less and more volume with the shape and atoms relaxed, at 0 K", "program": "dft", "known_error": "In our tests of r²SCAN on nine mostly stiff crystals without moments, the gap's dE/d ln V was on average 1.0 eV from the measured one and its dE/dP 7 meV per GPa, though a soft crystal's error per GPa can be many times that."}, "notes": ["The slopes leave out spin–orbit coupling, which can change them."], "caution": "Some of these results are doubtful; see the notes after them.", "values": {"gap_slope_with_pressure_meV_per_GPa": -3.3, "gap_slope_with_log_volume_eV": 0.64, "least_direct_gap_slope_with_log_volume_eV": -0.97, "hydrostatic_bulk_modulus_GPa": 191}, "structure": {"cell": {"a": 6.154}, "sites": [["Ta", "4a", 0, 0, 0], ["Ru", "4c", 0.25, 0.25, 0.25], ["Sb", "4b", 0.5, 0.5, 0.5]], "relaxed_in": "r²SCAN", "starting_structure": "a calculated one from the Materials Project"}, "ground_state": {"method": "r²SCAN", "program": "dft", "energy_above_hull_meV_per_atom": 0, "band_gap_eV": 0.86, "band_gap_with_spin_orbit_eV": 0.83, "magnetic_order": "none"}, "notes_on_the_results": {"notes": ["With 2% less and more volume (steps of 0.02 in ln V), and the shape and atoms relaxed, the pressure changes by +4.00 and −3.66 GPa, which is a bulk modulus of 191 GPa.", "The r²SCAN gap changes by −14 meV when squeezed and by +12 meV when stretched, so dE/d ln V is 0.64 eV and dE/dP is −3.3 meV per GPa.", "The least direct gap changes by +16 meV when squeezed and by −23 meV when stretched, so its dE/d ln V is −0.97 eV and its dE/dP is 5.1 meV per GPa.", "A slope of under 1 eV in the volume is within the method's error, so even its sign is unsure.", "The remaining notes are on the crystal's structure and ground state.", "Without spin–orbit coupling, a narrow gap in r²SCAN of a compound of Sb, Te, Hg or Tl can be too wide as well as too narrow."]}, "run_times": {"this_property": ["r²SCAN relaxation in a fixed cell, 3 runs (3 atoms, 9×9×9 k-mesh, 1 step): 4 to 6 s each on 4 vCPUs, summing to 16 s.", "r²SCAN single point with band energies, 3 runs (3 atoms, 6×6×6 k-mesh, bands at 35 k-points): 2 to 3 s each on 4 vCPUs (AMD EPYC), summing to 7 s.", "Together these used 92 vCPU-seconds."]}}